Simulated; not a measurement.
{"formula": "BiO(NO3)", "space_group": "Pcca", "property": "relaxed structure and formation energy", "method": {"name": "r²SCAN+rVV10", "program": "dft", "known_error": "On layered crystals in our tests, it missed measured formation enthalpies by 0.08 eV per atom and volumes by 1.9% on average. Its competing phases and elements may have used any of our builds. Put on one zero, their energies agreed within 0.13 meV per atom in nine of ten, but about one magnetic run in fifty ended in another state."}, "notes": ["A learned potential took the relaxation's first steps, and DFT finished it. No distortion of lower symmetry was looked for, except any that an order of spins or orbitals brings, so the crystal may be unstable against one.", "The values with spin–orbit coupling rest on a further run, with no atom moved. All the others leave it out. In our tests on four compounds of Pb, formation energies lay 0.12 eV per atom below measured enthalpies on average without the coupling, and 0.03 below with it.", "The hull is built from a list of measured and predicted phases of these elements, in the same method. Most of those were relaxed by a learned potential and then loosely by DFT, which in a few left the potential's cell as it was.", "Without spin–orbit coupling, which lowers free atoms of Tl, Pb, Bi and Po, the cohesive energy is too high.", "A label such as O1 counts that element's sites, in the structure's order.", "The formation energy is relative to rhombohedral Bi, N₂ molecules and O₂ molecules.", "Our list of phases has no other structure of this formula, so none was compared.", "Without spin–orbit coupling, a wide gap in r²SCAN+rVV10 of an oxide of Bi is typically within about 10% of the measured edge of absorption.", "With spin–orbit coupling a gap in r²SCAN+rVV10 is usually too narrow, so it needn't be nearer the real one than the gap without."], "structure": {"cell": {"a": 5.63, "b": 9.223, "c": 5.646}, "sites": [["Bi", "4c", 0, 0.1321, 0.25], ["N", "4c", 0, 0.6366, 0.25], ["O", "4c", 0, 0.5067, 0.25], ["O", "4d", 0.25, 0, 0.0141], ["O", "8f", 0.1351, 0.2896, 0.8878]], "relaxed_in": "r²SCAN+rVV10", "before_relaxation": {"source": "a guess, made by putting other elements into another crystal's structure, and relaxing or resizing it with learned potentials", "space_group": "Pcca", "cell": {"a": 5.64, "b": 9.435, "c": 5.651}, "sites": [["Bi", "4c", 0, 0.1302, 0.25], ["N", "4c", 0, 0.6409, 0.25], ["O", "4c", 0, 0.5144, 0.25], ["O", "4d", 0.25, 0, 0.0132], ["O", "8f", 0.1361, 0.2865, 0.8865]]}}, "values": {"formation_energy_eV_per_atom": -0.814, "energy_above_hull_meV_per_atom": 0, "cohesive_energy_eV_per_atom": 3.94, "band_gap_eV": 3.07, "gap_is_direct": false, "least_direct_gap_eV": 3.12, "density_g_per_cm3": 6.5, "volume_Å3_per_atom": 12.21, "magnetic_order": "none", "formation_energy_with_spin_orbit_eV_per_atom": -0.731, "band_gap_with_spin_orbit_eV": 2.47, "least_direct_gap_with_spin_orbit_eV": 2.52, "dimensions_of_bonding": 2, "is_polar": false, "nearest_neighbours_Å": {"N–O": 1.2, "Bi–O": 2.29}, "neighbours": {"Bi": "8 O at 2.29 to 2.63 Å", "N": "3 O (1 at 1.20 and 2 at 1.28 Å)", "O1": "1 N at 1.20 Å", "O2": "4 Bi (2 at 2.29 and 2 at 2.39 Å)", "O3": "1 N at 1.28 Å and 2 Bi at 2.62 and 2.63 Å"}, "shortest_distances_of_other_pairs_Å": {"Bi–Bi": 3.72}, "lowest_mixture_of_other_formulas": [{"formula": "Bi(NO3)3", "space_group": "P2_1/c", "share_of_atoms": 0.619, "formation_energy_eV_per_atom": -0.541, "structure_is_by_analogy": true}, {"formula": "Bi5O7(NO3)", "space_group": "P2_1/c", "share_of_atoms": 0.381, "formation_energy_eV_per_atom": -1.173, "structure_is_from": "the Materials Project"}], "energy_above_that_mixture_meV_per_atom": -33}, "measured": ["Measured on BiONO3 (phase not stated): density 4.93 g/cm³ (298 K)."], "notes_on_the_results": {"notes": ["Through its 8 O, Bi shares edges with 8 Bi, and corners with 4 N. Through its 3 O, N shares corners with 4 Bi.", "The strongest bonds, judged by their lengths, form layers, and the shortest contact between those is O–O at 2.82 Å.", "The relaxed crystal is itself among the listed phases, one built by analogy with a form of YNO₄.", "No moments survive from a start with parallel spins.", "The band gap is indirect, from a point near k = (0.31, 0, 0) to a point near k = (0.02, 0.5, 0.14). The least direct gap lies at a point near k = (0.02, 0.5, 0.14). Here k is in the reciprocal axes of the conventional cell."]}, "run_times": {"relaxation_and_ground_state": ["The learned potential PET-MAD, first guess at the structure, which DFT may not use (24 atoms): 20 s on 4 vCPUs (AMD EPYC).", "r²SCAN+rVV10 single point, 2 runs (24 atoms): 13 s (36 k-points, spin-polarised) and 13 s (24 k-points) on 4 vCPUs (AMD EPYC).", "r²SCAN+rVV10 relaxation, 2 runs (24 atoms): 14 s (36 k-points, 8 steps) and 14 s (150 k-points, 2 steps) on 16 vCPUs (AMD EPYC).", "r²SCAN+rVV10 single point with band energies, 3 runs (24 atoms, 36 k-points): from 9 s (bands at 50 k-points) to 12 s (bands at 44 k-points) on 16 vCPUs (AMD EPYC), summing to 30 s.", "r²SCAN+rVV10+SOC single point with band energies, 2 runs (24 atoms, 24 k-points): 14 s (bands at 16 k-points) and 14 s (with a search for the band edges over many further k-points) on 16 vCPUs (AMD EPYC).", "Together these used 26 vCPU-minutes."]}}